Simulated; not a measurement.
{"guest": "Sb", "face": "C54-TiSi₂(131)", "about": "Sb in place of Ti, from the face inwards. That bears on whether it gathers at the face of a growing film of TiSi2, or is buried in it. The face was cut from the crystal with a = 4.81, b = 8.27, c = 8.54 Å, with Si and Ti outermost.", "method": "Plane-wave PAW DFT in VASP 6.6.1, with its usual datasets at 450 eV. rev-vdW-DF2 made the structures, from the proposals of the learned potential PET-MAD. RPBE, BEEF-vdW and r²SCAN+rVV10 are single points on those, with all lengths scaled to each one's own lattice. The face is an ideal one, in a small cell with no other defect, and energies are electronic unless they say otherwise. The slab is Ti20Si40, 9.8 Å thick with its lowest 18 atoms held, in a cell of 0.74 nm² by 23.3 Å. Its k-mesh is 3×2 shifted for structures and 4×4 shifted for energies, which are extrapolated from a Gaussian smearing of 0.2 eV, and have a dipole correction. The slab's runs have no spin, and each state was tested for a magnet from one start in rev-vdW-DF2. Against rev-vdW-DF2's, lengths are +0.7% in RPBE, -0.1% in BEEF-vdW, -0.4% in r²SCAN+rVV10. The guest is counted from SbH3 less 3/2 H2, in the gas, and the atom that it replaces from solid Ti, which needn't be in equilibrium with this compound.", "search": "One Ti atom was replaced in each of 4 of its planes. At each site, PET-MAD relaxed 32 starts up to 1.5 Å off the site, and DFT the lowest one or two that stayed within 2.4 Å of it and left the other atoms on theirs. Any structure in which whole planes of the film had slid was set aside, even if lower, since these values are for the unfaulted film. The guest may be lower between the atoms, on top of the face, or where a neighbour has filled the site, none of which is sought here, and nor is any barrier.", "known_errors": ["Our check against measurements, mostly quoted ones, had only lone atoms in pure metals, with no halogen and only two on a lattice site. It added the interstitials' zero-point energies. For the deepest H's energy against the enthalpy of solution in the bulk, in 14 cases (H), rev-vdW-DF2 was off by a mean 0.11 eV (24% of their mean size), and by 21% in the changes between them, which met our mark. The first figure is 42% in RPBE, 52% in BEEF-vdW and 23% in r²SCAN+rVV10. For the face's state against the deepest, beside the enthalpy of segregation, in 15 cases (C, S, Si and H), rev-vdW-DF2 was off by a mean 0.29 eV (23% of their mean size), and by 56% in the changes between them, which missed our mark. The first figure is 25% in RPBE, 25% in BEEF-vdW and 30% in r²SCAN+rVV10. Those on a lattice site were off by 0.70 eV (50%) and 0.75 eV (79%), against measurements that we had marked beforehand as weak.", "In random samples, the differences between a case's states and tops moved by a mean 0.01 eV (1% of their mean size) and at most 0.10 eV, in 174 cases, with two more k-points each way in rev-vdW-DF2. Lone atoms' formation energies then moved by a mean 0.01 eV (1% of their mean size) and at most 0.14 eV, in 171 cases. The Bader charges' grid wasn't tested.", "Our DFT code, a second code with its own datasets, differed on the energies between states and tops by a mean 0.02 eV (1% of their mean size) and at most 0.14 eV, in 122 cases, and in r²SCAN+rVV10 by a mean 0.02 eV (1% of their mean size) and at most 0.15 eV, in 122 cases. It didn't repeat the formation energies.", "On lattice sites, a larger slab moved those differences in rev-vdW-DF2 by a mean 0.11 eV (13% of their mean size) and at most 0.53 eV, in 18 cases, and the formation energies by a mean 0.09 eV (5% of their mean size) and at most 0.59 eV, in 20 cases.", "Between the atoms, a larger slab moved those differences in rev-vdW-DF2 by a mean 0.08 eV (4% of their mean size) and at most 0.37 eV, in 9 cases, and the formation energies by a mean 0.05 eV (4% of their mean size) and at most 0.20 eV, in 9 cases.", "With three times the starts, on the same potential, 1 of 119 states and 1 of 15 tops were new or over 0.05 eV lower."], "sites": [{"site_under_the_outermost_atoms_Å": 0.0, "the_guest_lies": "in the site", "formation_energy_eV": {"rev-vdW-DF2": -0.28, "RPBE": 0.23, "BEEF-vdW": -0.03, "r²SCAN+rVV10": 0.0, "range": "0.51 eV, 378% of their mean size", "signs": "differ"}, "energy_over_that_at_4.6_Å_eV": {"rev-vdW-DF2": -3.35, "RPBE": -3.24, "BEEF-vdW": -3.39, "r²SCAN+rVV10": -3.57, "range": "0.33 eV, 10% of their mean size", "signs": "agree"}, "in_rev-vdW-DF2": {"move_off_the_site_Å": 0.19, "height_over_the_clean_face's_outermost_atoms_Å": 0.11, "nearest_neighbours_Å": {"Si": [2.78, 2.78, 2.85, 2.88, 2.93, 3.06, 3.08], "Ti": [3.23, 3.23]}, "bader_charge_e": 0.01, "largest_move_of_a_film_atom_Å": 0.34, "it_and_its_neighbours_Å": "Sb 0.00 0.00 0.11; Si -1.62 -2.12 -0.67; Si 0.58 2.58 -0.77; Si 2.85 0.02 0.00; Si 1.67 -2.30 -0.39; Si 1.46 0.58 -2.36; Si -3.06 0.15 0.12; Si -1.55 0.64 -2.48; Ti -2.07 2.37 -0.62; Ti -0.03 -1.46 -2.77"}}, {"site_under_the_outermost_atoms_Å": 0.6, "the_guest_lies": "beside or over the vacancy, rather than in it", "formation_energy_eV": {"rev-vdW-DF2": 0.6, "RPBE": 1.03, "BEEF-vdW": 0.75, "r²SCAN+rVV10": 0.91, "range": "0.43 eV, 52% of their mean size", "signs": "agree"}, "energy_over_that_at_4.6_Å_eV": {"rev-vdW-DF2": -2.47, "RPBE": -2.44, "BEEF-vdW": -2.61, "r²SCAN+rVV10": -2.66, "range": "0.22 eV, 9% of their mean size", "signs": "agree"}, "in_rev-vdW-DF2": {"move_off_the_site_Å": 2.16, "height_over_the_clean_face's_outermost_atoms_Å": 1.45, "nearest_neighbours_Å": {"Si": [2.66, 2.87, 3.08], "Ti": [2.89]}, "bader_charge_e": -0.2, "largest_move_of_a_film_atom_Å": 0.32, "it_and_its_neighbours_Å": "Sb 0.00 0.00 1.45; Si -1.17 -1.73 -0.19; Si 0.84 2.26 -0.11; Ti 1.51 -2.00 0.01; Si 2.20 0.32 -0.68"}}, {"site_under_the_outermost_atoms_Å": 2.8, "the_guest_lies": "beside or over the vacancy, rather than in it", "formation_energy_eV": {"rev-vdW-DF2": 2.98, "RPBE": 3.42, "BEEF-vdW": 3.37, "r²SCAN+rVV10": 3.47, "range": "0.49 eV, 15% of their mean size", "signs": "agree"}, "energy_over_that_at_4.6_Å_eV": {"rev-vdW-DF2": -0.1, "RPBE": -0.05, "BEEF-vdW": 0.0, "r²SCAN+rVV10": -0.1, "range": "0.10 eV, of values near zero", "signs": "too near zero to tell"}, "in_rev-vdW-DF2": {"move_off_the_site_Å": 0.96, "height_over_the_clean_face's_outermost_atoms_Å": -2.26, "nearest_neighbours_Å": {"Si": [2.58, 2.77, 2.92, 3.0, 3.01, 3.08, 3.1, 3.12], "Ti": [2.82, 2.85, 3.14]}, "bader_charge_e": -0.1, "largest_move_of_a_film_atom_Å": 1.21, "it_and_its_neighbours_Å": "Sb 0.00 0.00 -2.26; Si -0.08 -2.43 -1.42; Si 0.83 -0.99 -4.72; Ti 0.09 1.94 -0.22; Ti 2.30 -1.68 -2.26; Si -2.76 0.71 -2.88; Si -1.49 0.02 0.34; Si 1.77 -0.25 0.15; Si -1.26 2.81 -2.40; Si 1.47 2.73 -2.32; Si 2.98 0.70 -2.88; Ti -1.89 -0.97 -4.57"}}, {"site_under_the_outermost_atoms_Å": 4.6, "the_guest_lies": "in the site", "formation_energy_eV": {"rev-vdW-DF2": 3.07, "RPBE": 3.47, "BEEF-vdW": 3.37, "r²SCAN+rVV10": 3.57, "range": "0.50 eV, 15% of their mean size", "signs": "agree"}, "in_rev-vdW-DF2": {"move_off_the_site_Å": 0.24, "height_over_the_clean_face's_outermost_atoms_Å": -4.42, "nearest_neighbours_Å": {"Si": [2.68, 2.7, 2.81, 2.82, 2.9, 2.91, 3.0, 3.07, 3.11, 3.13], "Ti": [3.12, 3.15, 3.22]}, "bader_charge_e": 0.0, "largest_move_of_a_film_atom_Å": 0.42, "it_and_its_neighbours_Å": "Sb 0.00 0.00 -4.42; Si -0.68 1.76 -2.52; Si 0.65 2.46 -5.31; Si 1.44 -2.32 -5.11; Si -1.45 -2.26 -5.27; Si 2.89 -0.07 -4.50; Si -2.91 -0.07 -4.52; Si -1.52 -0.88 -1.99; Si 1.47 0.47 -7.08; Si 1.55 -0.79 -1.84; Ti -2.04 2.25 -5.15; Si -1.52 0.54 -7.10; Ti 2.07 1.66 -2.72; Ti 0.03 -2.78 -2.79"}}], "doubts": ["Some of these results are doubtful; see the notes after them."], "notes_on_the_results": {"doubts": ["The state at 0.0 Å isn't the lowest that was found. A structure with the guest over 2.4 Å from the site lies 0.69 eV lower, in rev-vdW-DF2 on the structures' mesh, and such structures weren't sought for themselves.", "The state at 2.8 Å has one of the film's atoms 1.2 Å off its site, so its energy includes that rearrangement."]}, "run_times": ["rev-vdW-DF2 single points on a crystal at several volumes in VASP, 2 runs (2 to 6 atoms): 539 to 784 s each on 16 vCPUs (AMD EPYC).", "RPBE single points on a crystal at several volumes in VASP, 2 runs (2 to 6 atoms): 63 to 281 s each on 16 vCPUs (AMD EPYC).", "BEEF-vdW single points on a crystal at several volumes in VASP, 2 runs (2 to 6 atoms): 542 to 917 s each on 16 vCPUs (AMD EPYC).", "r²SCAN+rVV10 single points on a crystal at several volumes in VASP, 2 runs (2 to 6 atoms): 160 to 1,004 s each on 16 vCPUs (AMD EPYC).", "a search with the learned potential PET-MAD, 5 runs (60 atoms): 37 to 120 s each on 16 vCPUs (AMD EPYC).", "rev-vdW-DF2 relaxation of a slab in VASP, with the learned potential PET-MAD choosing the steps, 10 runs (60 atoms): 599 to 1,653 s each on 16 vCPUs (AMD EPYC, Intel Xeon).", "rev-vdW-DF2 single point on a slab in VASP, with Bader's charges by critic2, 5 runs (60 atoms): 597 to 1,037 s each on 16 vCPUs (AMD EPYC, Intel Xeon).", "RPBE, BEEF-vdW and r²SCAN+rVV10 single points on a slab in VASP, 5 runs (60 atoms): 2,307 to 6,158 s each on 16 vCPUs (AMD EPYC, Intel Xeon).", "rev-vdW-DF2 test for spin in VASP, 5 runs (60 atoms): 1,054 to 5,539 s each on 16 vCPUs (AMD EPYC, Intel Xeon).", "rev-vdW-DF2 relaxation of a molecule, and its single points in four functionals, in VASP, 2 runs (2 to 4 atoms): 132 to 213 s each on 16 vCPUs (AMD EPYC)."]}